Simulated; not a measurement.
{"material": "amorphous La₅₇Ta₃₇Ba₆ oxide", "nominal_atomic_percent": {"Ba": 2.11, "La": 20.07, "O": 64.79, "Ta": 13.03}, "how_its_cells_were_made": "The learned potential PET-MAD-S 1.6 cooled 6 melts of about 100 atoms (starting temperature 4100 to 4500 K) at 91 to 98 K/ps, with its pressure corrected to DFT's, to 45% of their starting temperature, and then to 300 K in a few ps. VASP, in r²SCAN+rVV10 without spin, then relaxed each glass's atoms and volume at 0 K. Springs kept the hot anions from pairing. So fast a quench leaves more disorder than a real glass has, and the composition may really crystallise or unmix.", "cells": 5, "density": {"method": "The volume that VASP's r²SCAN+rVV10 gave after the learned potential's quench.", "known_error": "It was 4% from the measured density (root mean square) in 45 oxide glasses and dense films.", "g_per_cm3": 7.04}, "thermal_conductivity": {"method": "Calculated by the harmonic theory of Allen and Feldman, in r²SCAN+rVV10 without spin, by our plane-wave PAW DFT code. That relaxed each cell's atoms again at its volume, to 0.003 eV/Å, and found its force constants by perturbation theory, at 500 eV and Γ. They were interpolated to 4×4×4 wavevectors, with the long-ranged forces of the Born charges. A mode's diffusivity sums its couplings to the others by the heat flux, and we gave that sum's delta function a Gaussian's standard deviation of 0.89 to 0.95 meV, which is four spacings of the lower half of the modes. The modes have Bose–Einstein statistics, and the structure is frozen at every temperature. Anharmonicity, the long free paths of sound waves, any electrons' heat and a film's interfaces are left out.", "known_error": "It usually reads low, and it failed its check on films. For about 55 bulk oxide glasses at room temperature, it gave a median 0.8 of the measured value, and 0.65 to 1.1 for eight in ten. About a quarter of those were measured as diffusivities, which we multiplied by our own heat capacities. For 19 oxide and nitride films the median was 0.8 too, but that range was 0.5 to 1.6, and it predicted the changes between one laboratory's films no better than assuming none. In–Zn and In–Ga–Zn oxides read 0.45 to 0.75, and no oxide of Hf or Zr could be checked. Other temperatures are nearly unchecked, and the cold values can be much lower still, as Si₃N₄'s was at 100 K.", "numerical_tests": "In tests on three to fourteen oxide cells each, other k-points, a higher cutoff or HSE06 moved the value at 300 K by under 2%. Twice the atoms moved Al₂O₃'s by 2%, and SiO₂'s by −1 ± 8%. VASP's force constants, with our own sum, agreed within 3% in two cells.", "cautions": ["Some of these results are doubtful; see the notes after them."], "at_300_k_w_per_m_k": 0.674, "its_standard_error_over_the_cells": 0.008, "by_cell_at_300_k_w_per_m_k": {"1": 0.662, "2": 0.684, "3": 0.687, "4": 0.65, "5": 0.687}, "thermal_diffusivity_at_300_k_mm2_per_s": 0.311, "by_temperature_w_per_m_k": {"100 K": 0.379, "150 K": 0.495, "200 K": 0.577, "250 K": 0.634, "300 K": 0.674, "400 K": 0.723, "500 K": 0.749, "600 K": 0.765}, "notes_on_the_results": {"cautions": ["In cells 2 and 4, some interpolated modes away from Γ are imaginary, and are left out."]}}, "minimum_thermal_conductivity": {"method": "Cahill and Pohl's formula, for comparison, with the speeds of sound from Voigt's averages of VASP's r²SCAN+rVV10 elastic constants. For those a learned potential proposed how the ions follow a strain.", "known_error": "For about 75 oxides and nitrides, the value at 300 K was a median 1.0 times the measured one, and 0.7 to 1.6 for eight in ten. Such cells' Young's moduli average about a fifth under the measured ones, so the speeds are probably a tenth low.", "longitudinal_and_transverse_speeds_km_per_s": [4.09, 2.09], "at_300_k_w_per_m_k": 0.7, "at_high_temperature_w_per_m_k": 0.75}, "thermodynamics": {"method": "Our harmonic sums over the same r²SCAN+rVV10 modes of our DFT code, at constant volume.", "known_error": "They weren't checked against measurements. They leave out anharmonicity, expansion, the glass transition and the configurational entropy.", "heat_capacity_j_per_g_k": {"100 K": 0.152, "150 K": 0.212, "200 K": 0.255, "250 K": 0.286, "300 K": 0.308, "400 K": 0.336, "500 K": 0.351, "600 K": 0.361}, "vibrational_entropy_at_300_k_j_per_k_and_mole_of_atoms": 24.1, "zero_point_energy_mev_per_atom": 59.0}, "vibrations": {"method": "Our sums over the same harmonic r²SCAN+rVV10 modes and Allen–Feldman diffusivities of our DFT code, with the cells pooled. A participation ratio is 1 where all atoms share a mode's energy equally.", "known_error": "They weren't checked against measurements. In four cells of various glasses, VASP's wavenumbers agreed within about 5 cm⁻¹ (root mean square). So small a cell describes the lowest band poorly, and overstates a localised mode's participation ratio.", "columns": ["per cent of the modes", "their mean diffusivity in mm²/s", "per cent of the conductivity at 300 K", "their mean participation ratio at Γ", "per cent of the infrared intensity at Γ, by the Born charges of every cell"], "by_wavenumber_per_cm": {"0 to 50": [3.6, 0.644, 9.3, 0.21, 0.4], "50 to 100": [11.6, 0.43, 19.8, 0.26, 1.8], "100 to 150": [12.0, 0.343, 16.1, 0.3, 4.0], "150 to 200": [10.1, 0.253, 9.7, 0.35, 5.3], "200 to 250": [8.6, 0.204, 6.4, 0.37, 8.1], "250 to 300": [8.1, 0.246, 7.0, 0.34, 14.9], "300 to 350": [8.3, 0.296, 8.1, 0.34, 17.3], "350 to 400": [6.9, 0.295, 6.3, 0.32, 9.7], "400 to 450": [5.7, 0.283, 4.7, 0.29, 4.1], "450 to 500": [4.6, 0.279, 3.4, 0.25, 5.0], "500 to 550": [4.2, 0.244, 2.5, 0.2, 4.6], "550 to 600": [3.6, 0.252, 2.0, 0.17, 6.9], "600 to 650": [3.2, 0.283, 1.8, 0.16, 7.9], "650 to 700": [2.9, 0.308, 1.6, 0.18, 4.7], "700 to 750": [1.9, 0.304, 0.9, 0.14, 2.6], "750 to 800": [1.6, 0.109, 0.3, 0.09, 1.2], "800 to 850": [2.3, 0.032, 0.1, 0.08, 0.9], "850 to 900": [0.8, 0.028, 0.0, 0.05, 0.5]}}, "dielectric_response": {"method": "Perturbation theory in r²SCAN+rVV10 by our DFT code, on a shifted 2×2×2 mesh, with the ions' part from the harmonic modes at Γ. One soft mode can dominate that part in a cell, so these are medians over every cell.", "known_error": "These weren't themselves checked against measurements. In 356 oxide cells both constants were a median 2% above those of a method in VASP, whose static constant erred by about 25% against measured oxides. That one was 1.6 to 1.8 times too high for five of nine films with much La or Zr, and only 0.4 to 0.6 of the four highest measured constants, those of Nb₂O₅, SrTa₂O₆, LaLuO₃ and a bismuth borate.", "electronic_dielectric_constant": 4.19, "static_dielectric_constant": 23.3, "mean_born_charges_e": {"Ba": 2.85, "La": 4.22, "O": -2.47, "Ta": 5.4}}, "notes_on_the_results": {"remarks": ["One melt gave no relaxation. The relaxation stalled."]}, "run_times": ["r²SCAN+rVV10 relaxation, perturbation theory with a field and Allen–Feldman sums in our DFT code, 5 runs (97 to 102 atoms): 579 to 841 s each on 16 vCPUs (AMD EPYC)."]}